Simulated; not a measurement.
{"formula": "TiRh2", "space_group": "Cmmm", "property": "optical response and colour of a metal", "method": {"name": "r²SCAN", "program": "dft", "known_error": "In our tests on 21 metals, its reflectance near 633 nm missed the measured one by 4 percentage points in the median, but by 19 to 28 in copper, TiN and AuAl₂, and in an earlier test by 38 in VN."}, "notes": ["The spectrum is that of independent particles, without local fields or spin–orbit coupling. The free electrons' damping isn't calculated, but taken as 0.1 eV. The transitions between bands are smeared by 0.1 eV, and their lifetimes, which would smooth peaks and dips, are left out.", "A reflectance is a flat surface's at normal incidence, and the colour is that of its mirror reflection in daylight. They and ε are means over polarisations. The film is free-standing and has that mean ε, and the sunlight is AM1.5G. The sphere is far smaller than the wavelength, and a value for a range is a mean over photon energy.", "The lowest plasmon is taken as the first energy at which ε₁ rises through zero with an ε₂ under 2, or under 5 if that zero is sharp. The strongest peak of energy loss can lie far higher. Over 8 eV ε₁ often grazes zero, so the plasmon can be many eV wide, and another zero could have counted. Its energy hasn't been tested against measurement."], "caution": "The crystal's structure or ground state is in some doubt; see the notes after the results.", "structure": {"cell": {"a": 3.852, "b": 11.913, "c": 3.722}, "sites": [["Ti", "4i", 0, 0.3472, 0], ["Rh", "2a", 0, 0, 0], ["Rh", "2c", 0.5, 0, 0.5], ["Rh", "4j", 0, 0.167, 0.5]], "relaxed_in": "r²SCAN", "starting_structure": "a calculated one from the Alexandria database"}, "values": {"unscreened_plasma_energy_of_free_electrons_eV": 4.85, "least_unscreened_plasma_energy_over_polarisations_eV": 3.75, "polarisation_of_plasmon_and_onset": "along a", "lowest_plasmon_eV": 9.72, "interband_onset_eV": null, "reflectance_percent": {"450 nm": 62, "550 nm": 62, "633 nm": 62, "650 nm": 62}, "permittivity_at_633_nm": {"ε1": 3.7, "ε2": 39}, "interband_ε2": {"0.5 eV": 63, "0.75 eV": 37, "1 eV": 33, "1.25 eV": 33, "1.5 eV": 47, "2 eV": 38, "3 eV": 31, "5 eV": 8.3}, "colour_CIELAB": {"L*": 83, "a*": 0, "b*": 0, "C*": 1}, "sunlight_absorbed_by_an_opaque_piece_percent": 37, "daylight_through_a_10_nm_film_percent": 11, "width_of_hyperbolic_range_eV": 0.0, "absorption_of_a_small_sphere_in_water_um2_per_um3": {"400 to 700 nm": 7.5, "700 to 1350 nm": 3.1}, "mean_interband_ε2_from_800_to_2500_nm": 39}, "ground_state": {"method": "r²SCAN", "program": "dft", "energy_above_hull_meV_per_atom": 28, "magnetic_order": "none"}, "notes_on_the_results": {"notes": ["The free electrons' plasma energy is 4.85 eV (5.6 along a, 3.7 along b and 5.0 along c). The plasmon is given for light polarised along a, where the crystal conducts best. That polarisation's ε₁ first rises through zero at 0.98 eV, but with an ε₂ of 36 that is too damped to count as a plasmon. The lowest zero that is sharp, or has little loss, is the plasmon at 9.72 eV.", "Up to 8 eV, the mean ε₂ of the transitions between bands has a local peak of 48 at 1.6 eV. For light polarised along a, the ε₂ of the transitions between bands is already over 1 at 0.3 eV, the lowest energy that is looked at, so no onset is given. A clear window, in which it stays under 1 just above the plasmon, is looked for only where the plasmon lies under 5 eV.", "At 633 nm, by axis, ε is 8.0 + 41i along a, −4.2 + 45i along b and 7.3 + 30i along c. Depending on the polarisation, it reflects 62% along a, 67% along b and 57% along c, a contrast of 10 points.", "The absorption of a small sphere of it in water has no strong, clear peak between 0.5 and 5 eV, but rises to 47 μm² per μm³ by 5 eV. The sphere's plasmon needs ε₁ near −3.5 and a small ε₂.", "From 1.76 eV to 2.99 eV, ε₁ is negative for one polarisation and positive for another, and that is the widest of several such stretches. But to count as hyperbolic it has to be larger in size than ε₂ in both, and no such range is 0.05 eV wide. Within that stretch it comes nearest at 2.61 eV, where ε is −0.77 + 32i along a, −5.9 + 34i along b and 5.5 + 32i along c.", "The remaining notes are on the crystal's structure and ground state.", "The crystal lies 28 meV per atom above another structure of this formula, one from OQMD in space group Pnma."]}, "run_times": {"this_property": ["r²SCAN single point with independent-particle optics (6 atoms, 672 k-points, 336-point k-mesh for the optics, 105 bands, k·p interpolation between the k-points): 98 s on 4 vCPUs (Intel Xeon)."]}}